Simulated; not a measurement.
{"material": "amorphous Ga₇₀Si₃₀ oxide", "nominal_atomic_percent": {"Ga": 26.42, "O": 62.26, "Si": 11.32}, "how_its_cells_were_made": "The learned potential PET-MAD-S 1.6 cooled 6 melts of about 98 atoms (starting temperature 3700 to 4200 K) at 80 to 92 K/ps, with its pressure corrected to DFT's, to 45% of their starting temperature, and then to 300 K in a few ps. VASP, in r²SCAN+rVV10 without spin, then relaxed each glass's atoms and volume at 0 K. Springs kept the hot anions from pairing. So fast a quench leaves more disorder than a real glass has, and the composition may really crystallise or unmix.", "cell": "Number 2 of 6. One cell's values scatter about the glass's.", "atoms_in_the_cell": {"Ga": 26, "O": 61, "Si": 11}, "structure": {"method": "A learned potential's quench, last relaxed in r²SCAN+rVV10 by our DFT code.", "cubic_cell_side_angstrom": 10.627, "positions_angstrom": {"Ga": [[5.35, 9.64, 2.42], [8.01, 7.37, 9.9], [0.1, 9.44, 0.5], [0.79, 10.6, 7.95], [2.63, 8.3, 7.6], [5.35, 9.89, 6.95], [9.45, 5.38, 1.04], [5.22, 7.39, 9.26], [10.16, 2.33, 2.87], [9.08, 2.48, 10.47], [10.34, 7.7, 7.95], [8.28, 9.79, 6.13], [0.24, 10.08, 3.59], [4.33, 6.9, 1.73], [8.14, 10.31, 2.79], [7.4, 2.09, 7.62], [10.43, 2.59, 6.43], [5.95, 1.95, 1.03], [1.79, 6.46, 10.17], [3.76, 0.86, 9.24], [3.25, 9.21, 4.4], [1.54, 1.49, 1.24], [3.84, 5.17, 8.3], [6.61, 4.38, 10.09], [3.32, 3.62, 0.3], [2.87, 9.16, 0.18]], "O": [[8.94, 7.93, 6.63], [5.51, 0.92, 10.0], [6.61, 8.59, 6.05], [5.94, 2.94, 6.96], [6.05, 6.41, 1.79], [0.76, 5.67, 1.03], [7.49, 2.96, 0.61], [7.62, 10.27, 9.96], [9.88, 4.13, 10.11], [5.39, 5.51, 9.26], [6.92, 0.27, 7.0], [3.48, 3.76, 7.26], [6.38, 1.45, 4.55], [4.02, 2.32, 5.12], [7.27, 6.5, 3.97], [8.7, 1.54, 8.92], [6.44, 8.25, 10.6], [1.99, 3.38, 1.71], [0.01, 3.22, 4.67], [3.69, 7.4, 10.61], [9.75, 4.25, 2.59], [0.95, 8.96, 7.13], [3.28, 5.44, 1.88], [9.35, 6.22, 8.63], [9.77, 9.8, 2.02], [4.42, 10.62, 3.81], [1.77, 10.31, 1.15], [2.63, 9.92, 9.01], [9.41, 8.61, 9.56], [9.49, 5.59, 4.94], [1.38, 6.94, 8.43], [1.5, 9.0, 4.18], [4.79, 2.24, 2.5], [4.12, 8.26, 2.98], [6.96, 7.42, 8.35], [4.15, 1.1, 7.46], [5.1, 3.44, 0.15], [2.73, 1.9, 10.38], [8.8, 6.97, 1.87], [8.52, 1.71, 3.34], [3.95, 7.0, 7.84], [2.66, 4.87, 9.74], [3.75, 9.18, 6.21], [9.4, 10.28, 7.54], [10.54, 0.09, 9.71], [8.56, 2.11, 6.04], [1.28, 8.09, 0.28], [7.0, 8.74, 2.8], [7.87, 5.66, 0.01], [1.26, 5.31, 3.62], [4.63, 9.76, 0.69], [7.26, 5.82, 6.36], [6.66, 0.34, 1.84], [10.31, 1.89, 1.05], [9.08, 10.05, 4.47], [1.03, 1.44, 6.99], [5.21, 9.36, 8.76], [0.92, 1.16, 3.17], [7.78, 3.9, 8.57], [7.47, 3.9, 4.47], [10.18, 4.05, 7.42]], "Si": [[1.78, 4.96, 2.12], [4.86, 1.59, 3.95], [7.3, 7.14, 2.5], [10.45, 4.7, 4.04], [4.4, 2.56, 6.71], [7.4, 7.37, 6.81], [7.72, 2.32, 4.63], [7.86, 5.4, 4.93], [8.97, 10.45, 9.1], [9.29, 4.61, 8.62], [6.01, 9.89, 10.16]]}}, "density": {"method": "The volume that VASP's r²SCAN+rVV10 gave after the learned potential's quench.", "known_error": "It was 4% from the measured density (root mean square) in 45 oxide glasses and dense films.", "g_per_cm3": 4.29}, "thermal_conductivity": {"method": "Calculated by the harmonic theory of Allen and Feldman, in r²SCAN+rVV10 without spin, by our plane-wave PAW DFT code. That relaxed the cell's atoms again at its volume, to 0.003 eV/Å, and found its force constants by perturbation theory, at 500 eV and Γ. They were interpolated to 4×4×4 wavevectors, with the long-ranged forces of the Born charges. A mode's diffusivity sums its couplings to the others by the heat flux, and we gave that sum's delta function a Gaussian's standard deviation of 1.3 meV, which is four spacings of the lower half of the modes. The modes have Bose–Einstein statistics, and the structure is frozen at every temperature. Anharmonicity, the long free paths of sound waves, any electrons' heat and a film's interfaces are left out.", "known_error": "It usually reads low, and it failed its check on films. For about 55 bulk oxide glasses at room temperature, it gave a median 0.8 of the measured value, and 0.65 to 1.1 for eight in ten. About a quarter of those were measured as diffusivities, which we multiplied by our own heat capacities. For 19 oxide and nitride films the median was 0.8 too, but that range was 0.5 to 1.6, and it predicted the changes between one laboratory's films no better than assuming none. In–Zn and In–Ga–Zn oxides read 0.45 to 0.75, and no oxide of Hf or Zr could be checked. Other temperatures are nearly unchecked, and the cold values can be much lower still, as Si₃N₄'s was at 100 K.", "at_300_k_w_per_m_k": 0.806, "along_x_y_and_z_at_300_k_w_per_m_k": [0.814, 0.86, 0.743], "by_temperature_w_per_m_k": {"100 K": 0.425, "150 K": 0.578, "200 K": 0.682, "250 K": 0.754, "300 K": 0.806, "400 K": 0.871, "500 K": 0.909, "600 K": 0.932}}, "dielectric_response": {"method": "Perturbation theory in r²SCAN+rVV10 by our DFT code, on a shifted 2×2×2 mesh, with the ions' part from the harmonic modes at Γ. One soft mode can dominate that part in a cell.", "known_error": "These weren't themselves checked against measurements. In 356 oxide cells both constants were a median 2% above those of a method in VASP, whose static constant erred by about 25% against measured oxides. That one was 1.6 to 1.8 times too high for five of nine films with much La or Zr, and only 0.4 to 0.6 of the four highest measured constants, those of Nb₂O₅, SrTa₂O₆, LaLuO₃ and a bismuth borate.", "electronic_dielectric_constant": 3.08, "static_dielectric_constant": 8.64, "mean_born_charges_e": {"Ga": 2.93, "O": -1.84, "Si": 3.31}}, "run_times": ["r²SCAN+rVV10 relaxation, perturbation theory with a field and Allen–Feldman sums in our DFT code (98 atoms): 466 s on 16 vCPUs (AMD EPYC)."]}